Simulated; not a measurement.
{"formula": "CaLa2Au6", "space_group": "P6/mmm", "property": "relaxed structure and formation energy", "method": {"name": "r²SCAN", "program": "dft", "known_error": "On alloys and other crystals with few anions or none in our tests, it missed measured formation enthalpies by 0.05 eV per atom and volumes by 1.5% on average. Its competing phases and elements may have used any of our builds. Put on one zero, their energies agreed within 0.13 meV per atom in nine of ten, but about one magnetic run in fifty ended in another state."}, "notes": ["A learned potential took the relaxation's first steps, and DFT finished it. No distortion of lower symmetry was looked for, except any that an order of spins or orbitals brings, so the crystal may be unstable against one.", "The values with spin–orbit coupling rest on a further run, with no atom moved. All the others leave it out.", "The hull is built from a list of measured and predicted phases of these elements, in the same method. Most of those were relaxed by a learned potential and then loosely by DFT, which in a few left the potential's cell as it was.", "In our tests the cohesive energies of 22 transition metals missed by 0.4 eV per atom on average, and a compound carries its elements' errors in proportion.", "The states at the Fermi level are averaged over about 0.1 eV.", "The formation energy is relative to fcc Ca, double hcp La and fcc Au.", "Our list of phases has no other structure of this formula, so none was compared."], "values": {"formation_energy_eV_per_atom": -0.831, "energy_above_hull_meV_per_atom": 13, "cohesive_energy_eV_per_atom": 4.22, "band_gap_eV": 0.0, "states_at_fermi_level_per_eV_per_atom": 0.69, "unenhanced_sommerfeld_coefficient_mJ_per_K2_per_mol_of_atoms": 1.63, "density_g_per_cm3": 11.6, "volume_Å3_per_atom": 23.85, "magnetic_order": "none", "formation_energy_with_spin_orbit_eV_per_atom": -0.841, "band_gap_with_spin_orbit_eV": 0.0, "states_at_fermi_level_with_spin_orbit_per_eV_per_atom": 0.69, "dimensions_of_bonding": 3, "is_polar": false, "nearest_neighbours_Å": {"Au–Au": 2.72, "Ca–Au": 3.29, "La–Au": 3.3}, "neighbours": {"Ca": "12 Au at 3.29 Å and 2 Ca at 3.67 Å", "La": "12 Au at 3.30 Å and 2 La at 3.67 Å", "Au": "3 Au (2 at 2.72 and 1 at 2.77 Å), 2 Ca at 3.29 Å and 4 La at 3.30 Å"}, "lowest_mixture_of_other_formulas": [{"formula": "CaLaAu4", "space_group": "Imm2", "share_of_atoms": 0.667, "formation_energy_eV_per_atom": -0.825, "structure_is_from": "OQMD"}, {"formula": "LaAu2", "space_group": "Imma", "share_of_atoms": 0.333, "formation_energy_eV_per_atom": -0.883, "structure_is_from": "the Materials Project"}], "energy_above_that_mixture_meV_per_atom": 13}, "structure": {"cell": {"a": 8.214, "c": 3.673}, "sites": [["Ca", "1a", 0, 0, 0], ["La", "2c", "1/3", "2/3", 0], ["Au", "6k", 0.3316, 0, 0.5]], "relaxed_in": "r²SCAN", "before_relaxation": {"source": "a calculated one from the Alexandria database", "space_group": "P6/mmm", "cell": {"a": 8.289, "c": 3.663}, "sites": [["Ca", "1a", 0, 0, 0], ["La", "2c", "1/3", "2/3", 0], ["Au", "6k", 0.3319, 0, 0.5]]}}, "notes_on_the_results": {"notes": ["The relaxed crystal is itself among the listed phases, one from Alexandria.", "No lower state came from starting with parallel or opposed spins."]}, "run_times": {"relaxation_and_ground_state": ["The learned potential PET-MAD, first guess at the structure, which DFT may not use (9 atoms): 12 s on 4 vCPUs (Intel Xeon).", "r²SCAN single point, 9 runs (9 atoms): from 11 s (250 k-points, light settings) to 27 s (250 k-points, spin-polarised, light settings) on 4 vCPUs (AMD EPYC), summing to 2.8 min.", "r²SCAN single point, 6 runs (18 atoms, spin-polarised, light settings): from 11 s (5×5×5 k-mesh) to 27 s (180 k-points) on 16 vCPUs (AMD EPYC), summing to 1.7 min.", "r²SCAN relaxation (9 atoms, 250 k-points, 4 steps): 17 s on 4 vCPUs (AMD EPYC).", "r²SCAN relaxation (9 atoms, 504 k-points, 5 steps): 13 s on 16 vCPUs (AMD EPYC).", "r²SCAN single point with band energies (9 atoms, 275 k-points, bands at 108 k-points): 10 s on 16 vCPUs (AMD EPYC).", "r²SCAN single point with density of states (9 atoms, 128 k-points, 1,024-point k-mesh for the density of states): 26 s on 4 vCPUs (AMD EPYC).", "r²SCAN+SOC single point with density of states (9 atoms, 128 k-points, 1,024-point k-mesh for the density of states): 24 s on 16 vCPUs (AMD EPYC).", "Together these used 54 vCPU-minutes."]}}